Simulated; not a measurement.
{"material": "monolayer SnSe₂ on Sn(101)", "family": "contacts to monolayer semiconductors", "design": {"channel": "SnSe2", "contact": "Sn", "face": "(101)"}, "system": "monolayer SnSe₂ on Sn(101)", "channel": "SnSe₂", "contact": "Sn", "contact_structure": "white tin", "contact_face": "(101)", "method": "One unstrained sheet on a slab of the contact, relaxed in r²SCAN+rVV10 by our DFT code, with 0.1 eV of Gaussian smearing, from a structure that the learned potential PET-MAD had chosen and relaxed. The free sheet's HSE06 band edges, with spin–orbit shifts from r²SCAN in VASP, are placed by the electrostatic potential at the sheet's innermost atoms. The values are the cells' weighted mean.", "check_against_measurements": {"summary": "Against published spectra of 18 monolayers on clean conductors (such as those of Bruix et al.), hole barriers were 0.20 eV off (root mean square, and 0.64 at worst), and the change from one channel to another 0.13 eV off, while three monolayer transistors' electron barriers (Xing et al. and Liu et al.) were 0.16 to 0.63 eV under the calculated ones. The change from one contact to another is much less sure: in those spectra it was 0.23 eV off, no better than predicting no change (0.20), and in devices, mostly of thicker flakes that were calculated as one sheet, it was 0.34 eV off against 0.42, a gain that rests on one laboratory's series, with only 5 of 14 large calculated changes measured at half their size or more. One more measured contact gave no result, as its relaxation didn't settle. A later comparison, with one spectrum each of MoSSe, WSSe, PtTe₂, phosphorene, arsenene and PbI₂ (such as that of Sakano et al.), was worse: their hole barriers were 0.38 eV off (0.73 for phosphorene), and a change of channel 0.41 eV, against 0.73 for predicting none. Beyond those, only the dichalcogenides of Mo and W, PtSe₂, InSe and GaSe were compared. The other properties, the metallic compounds and most of the other contacts weren't.", "properties": {"electron barrier": {"bar": "missed, with an error of 0.23 eV in a change of contact in spectra, against 0.20 for predicting no change, though it met the bar in devices and, over all the spectra, for a change of channel", "least_change_taken_as_resolved": "0.45 eV"}, "hole barrier": {"bar": "missed, with an error of 0.23 eV in a change of contact in spectra, against 0.20 for predicting no change, though it met the bar in devices and, over all the spectra, for a change of channel", "least_change_taken_as_resolved": "0.45 eV"}}, "failed": {"a barrier's change between two contacts, against spectra": "an error in a change of 0.23 eV, against a bar of 0.40 and 0.20 for predicting no change, though it beat that against devices"}}, "limits": "This is an ideal, clean and static contact to an undoped sheet, unlike a metal that is evaporated straight onto one. The free sheet's edges are moved rigidly, which leaves out the contact's screening of the gap and the mixing of their states. Barriers read from transistors can be far lower. Only pure Fe, Co and Ni have spin, and no charge density wave is looked for, though a contact's free top layer can relax into one. The sheet can shift one thin slab's work function by up to about 0.3 eV.", "definitions": "The electron barrier is the sheet's conduction edge less the Fermi level, and the hole barrier the Fermi level less its valence edge. The spacing is between the two facing planes of atoms. The work of separation parts the two without letting either relax.", "free_sheet": {"structure": "1T", "lattice_A": [3.816, 3.816], "ionisation_energy_eV": 6.482, "electron_affinity_eV": 5.047}, "values": {"electron_barrier_eV": 0.053, "hole_barrier_eV": 1.382, "work_function_of_slab_underside_eV": 4.341, "vacuum_level_change_on_adding_sheet_eV": 0.724, "rigid_work_of_separation_J_per_m2": 0.811, "spacing_between_outer_planes_A": 2.213}, "cells": [{"contact_thickness": "8 planes", "contact_strains": [-0.0068, -0.0219], "area_A2": 75.67, "weight": 0.5, "values": {"electron_barrier_eV": 0.053, "hole_barrier_eV": 1.382, "work_function_of_slab_underside_eV": 4.405, "vacuum_level_change_on_adding_sheet_eV": 0.661, "rigid_work_of_separation_J_per_m2": 0.741, "spacing_between_outer_planes_A": 2.26}, "largest_force_eV_per_A": 0.017, "structure_from_learned_potential": {"cell_A": [[0.0, 6.61, 0.0], [-11.449, 0.0, 0.0], [0.0, 0.0, 28.949]], "symbols": ["Sn", "Se", "Se", "Sn", "Se", "Se", "Sn", "Se", "Se", "Sn", "Se", "Se", "Sn", "Se", "Se", "Sn", "Se", "Se", "Sn", "Sn", "Sn", "Sn", "Sn", "Sn", "Sn", "Sn", "Sn", "Sn", "Sn", "Sn", "Sn", "Sn", "Sn", "Sn", "Sn", "Sn", "Sn", "Sn", "Sn", "Sn", "Sn", "Sn", "Sn", "Sn", "Sn", "Sn", "Sn", "Sn", "Sn", "Sn"], "positions_A": [[-9.599, 3.896, 20.328], [-9.628, 6.098, 21.899], [-7.683, 5.001, 18.716], [-11.52, 7.193, 20.324], [-11.525, 9.437, 21.866], [-9.573, 8.31, 18.648], [-5.796, 3.917, 20.428], [-5.796, 6.113, 21.949], [-3.922, 5.003, 18.71], [-7.712, 7.214, 20.38], [-7.731, 9.401, 21.937], [-5.801, 8.318, 18.744], [-2.001, 3.896, 20.326], [-1.972, 6.104, 21.894], [-0.072, 4.986, 18.604], [-3.886, 7.212, 20.368], [-3.866, 9.397, 21.935], [-2.026, 8.308, 18.638], [-2.879, 3.336, 16.19], [0.007, 0.048, 16.16], [-8.576, 3.335, 16.207], [-5.724, 0.019, 16.227], [-8.588, 6.23, 15.368], [-5.728, 2.908, 15.369], [-2.85, 6.235, 15.375], [-0.003, 2.954, 15.388], [-2.861, 1.808, 13.336], [-11.448, 5.112, 13.336], [-8.585, 1.808, 13.336], [-5.723, 5.112, 13.336], [-8.586, 4.738, 12.66], [-5.723, 1.433, 12.66], [-2.861, 4.738, 12.66], [-11.448, 1.433, 12.66], [-2.86, 0.31, 10.473], [-11.446, 3.615, 10.473], [-8.584, 0.31, 10.473], [-5.722, 3.615, 10.473], [-8.584, 3.24, 9.718], [-5.722, 6.545, 9.718], [-2.86, 3.24, 9.718], [-11.447, 6.545, 9.718], [-2.859, 5.422, 7.674], [-11.445, 2.118, 7.674], [-8.583, 5.422, 7.674], [-5.721, 2.118, 7.674], [-8.583, 1.743, 7.0], [-5.721, 5.048, 7.0], [-2.859, 1.743, 7.0], [-11.446, 5.048, 7.0]]}, "structure_after_dft": {"cell_A": [[0.0, 6.61, 0.0], [-11.449, 0.0, 0.0], [0.0, 0.0, 28.949]], "symbols": ["Sn", "Se", "Se", "Sn", "Se", "Se", "Sn", "Se", "Se", "Sn", "Se", "Se", "Sn", "Se", "Se", "Sn", "Se", "Se", "Sn", "Sn", "Sn", "Sn", "Sn", "Sn", "Sn", "Sn", "Sn", "Sn", "Sn", "Sn", "Sn", "Sn", "Sn", "Sn", "Sn", "Sn", "Sn", "Sn", "Sn", "Sn", "Sn", "Sn", "Sn", "Sn", "Sn", "Sn", "Sn", "Sn", "Sn", "Sn"], "positions_A": [[-9.59, 3.823, 20.255], [-9.609, 6.016, 21.841], [-7.674, 4.914, 18.63], [-11.517, 7.123, 20.28], [-11.523, 9.389, 21.808], [-9.556, 8.234, 18.525], [-5.8, 3.834, 20.365], [-5.794, 6.026, 21.895], [-3.929, 4.916, 18.619], [-7.704, 7.134, 20.309], [-7.734, 9.305, 21.879], [-5.802, 8.215, 18.659], [-2.011, 3.822, 20.258], [-1.988, 6.029, 21.833], [-0.069, 4.891, 18.477], [-3.895, 7.134, 20.295], [-3.869, 9.301, 21.875], [-2.04, 8.232, 18.512], [-2.894, 3.274, 16.302], [0.01, 0.045, 16.299], [-8.558, 3.247, 16.301], [-5.722, -0.17, 16.337], [-8.617, 6.164, 15.411], [-5.719, 2.783, 15.437], [-2.823, 6.179, 15.409], [-0.006, 2.921, 15.426], [-2.861, 1.808, 13.391], [-11.448, 5.112, 13.391], [-8.585, 1.808, 13.391], [-5.723, 5.112, 13.391], [-8.586, 4.738, 12.705], [-5.723, 1.433, 12.705], [-2.861, 4.738, 12.705], [-11.448, 1.433, 12.705], [-2.86, 0.31, 10.508], [-11.446, 3.615, 10.508], [-8.584, 0.31, 10.508], [-5.722, 3.615, 10.508], [-8.584, 3.24, 9.727], [-5.722, 6.545, 9.727], [-2.86, 3.24, 9.727], [-11.447, 6.545, 9.727], [-2.859, 5.422, 7.7], [-11.445, 2.118, 7.7], [-8.583, 5.422, 7.7], [-5.721, 2.118, 7.7], [-8.583, 1.743, 7.028], [-5.721, 5.048, 7.028], [-2.859, 1.743, 7.028], [-11.446, 5.048, 7.028]]}}, {"contact_thickness": "10 planes", "contact_strains": [-0.0068, -0.0219], "area_A2": 75.67, "weight": 0.5, "values": {"electron_barrier_eV": 0.053, "hole_barrier_eV": 1.382, "work_function_of_slab_underside_eV": 4.276, "vacuum_level_change_on_adding_sheet_eV": 0.788, "rigid_work_of_separation_J_per_m2": 0.881, "spacing_between_outer_planes_A": 2.165}, "largest_force_eV_per_A": 0.018, "structure_from_learned_potential": {"cell_A": [[0.0, 6.61, 0.0], [-11.449, 0.0, 0.0], [0.0, 0.0, 31.707]], "symbols": ["Sn", "Se", "Se", "Sn", "Se", "Se", "Sn", "Se", "Se", "Sn", "Se", "Se", "Sn", "Se", "Se", "Sn", "Se", "Se", "Sn", "Sn", "Sn", "Sn", "Sn", "Sn", "Sn", "Sn", "Sn", "Sn", "Sn", "Sn", "Sn", "Sn", "Sn", "Sn", "Sn", "Sn", "Sn", "Sn", "Sn", "Sn", "Sn", "Sn", "Sn", "Sn", "Sn", "Sn", "Sn", "Sn", "Sn", "Sn", "Sn", "Sn", "Sn", "Sn", "Sn", "Sn", "Sn", "Sn"], "positions_A": [[-18.912, 7.134, 23.124], [-18.929, 9.311, 24.693], [-16.993, 8.24, 21.492], [-20.794, 10.42, 23.085], [-20.816, 12.632, 24.652], [-18.867, 11.533, 21.433], [-15.072, 7.139, 23.154], [-15.056, 9.32, 24.701], [-13.234, 8.233, 21.37], [-16.996, 10.45, 23.201], [-17.003, 12.645, 24.707], [-15.112, 11.537, 21.463], [-11.278, 7.108, 23.09], [-11.27, 9.361, 24.63], [-9.316, 8.224, 21.346], [-13.187, 10.429, 23.085], [-13.17, 12.615, 24.67], [-11.285, 11.498, 21.309], [-2.872, 3.297, 19.096], [-0.017, 0.043, 19.04], [-8.539, 3.322, 19.083], [-5.728, -0.034, 19.121], [-8.604, 6.232, 18.193], [-5.708, 2.871, 18.182], [-2.861, 6.207, 18.185], [0.021, 2.962, 18.221], [-2.861, 1.808, 16.166], [-11.448, 5.112, 16.166], [-8.585, 1.808, 16.166], [-5.723, 5.112, 16.166], [-8.586, 4.738, 15.466], [-5.723, 1.433, 15.466], [-2.861, 4.738, 15.466], [-11.448, 1.433, 15.466], [-2.86, 0.31, 13.369], [-11.446, 3.615, 13.369], [-8.584, 0.31, 13.369], [-5.722, 3.615, 13.369], [-8.584, 3.24, 12.584], [-5.722, 6.545, 12.584], [-2.86, 3.24, 12.584], [-11.447, 6.545, 12.584], [-2.859, 5.422, 10.439], [-11.445, 2.118, 10.439], [-8.583, 5.422, 10.439], [-5.721, 2.118, 10.439], [-8.583, 1.743, 9.727], [-5.721, 5.048, 9.727], [-2.859, 1.743, 9.727], [-11.446, 5.048, 9.727], [-2.858, 3.925, 7.67], [-11.444, 0.62, 7.67], [-8.582, 3.925, 7.67], [-5.72, 0.62, 7.67], [-8.582, 0.245, 7.0], [-5.72, 3.55, 7.0], [-2.858, 0.245, 7.0], [-11.444, 3.55, 7.0]]}, "structure_after_dft": {"cell_A": [[0.0, 6.61, 0.0], [-11.449, 0.0, 0.0], [0.0, 0.0, 31.707]], "symbols": ["Sn", "Se", "Se", "Sn", "Se", "Se", "Sn", "Se", "Se", "Sn", "Se", "Se", "Sn", "Se", "Se", "Sn", "Se", "Se", "Sn", "Sn", "Sn", "Sn", "Sn", "Sn", "Sn", "Sn", "Sn", "Sn", "Sn", "Sn", "Sn", "Sn", "Sn", "Sn", "Sn", "Sn", "Sn", "Sn", "Sn", "Sn", "Sn", "Sn", "Sn", "Sn", "Sn", "Sn", "Sn", "Sn", "Sn", "Sn", "Sn", "Sn", "Sn", "Sn", "Sn", "Sn", "Sn", "Sn"], "positions_A": [[-18.912, 7.136, 23.032], [-18.93, 9.29, 24.628], [-16.991, 8.227, 21.4], [-20.785, 10.427, 23.007], [-20.799, 12.634, 24.587], [-18.85, 11.53, 21.325], [-15.085, 7.133, 23.072], [-15.049, 9.308, 24.63], [-13.253, 8.223, 21.238], [-16.997, 10.443, 23.131], [-17.011, 12.648, 24.64], [-15.129, 11.529, 21.361], [-11.286, 7.111, 23.047], [-11.277, 9.389, 24.555], [-9.309, 8.213, 21.205], [-13.196, 10.435, 22.99], [-13.194, 12.599, 24.605], [-11.288, 11.465, 21.168], [-2.863, 3.271, 19.104], [-0.019, 0.112, 19.112], [-8.534, 3.327, 19.104], [-5.728, -0.117, 19.151], [-8.634, 6.233, 18.201], [-5.715, 2.809, 18.205], [-2.828, 6.187, 18.192], [0.033, 3.001, 18.247], [-2.861, 1.808, 16.199], [-11.448, 5.112, 16.199], [-8.585, 1.808, 16.199], [-5.723, 5.112, 16.199], [-8.586, 4.738, 15.464], [-5.723, 1.433, 15.464], [-2.861, 4.738, 15.464], [-11.448, 1.433, 15.464], [-2.86, 0.31, 13.357], [-11.446, 3.615, 13.357], [-8.584, 0.31, 13.357], [-5.722, 3.615, 13.357], [-8.584, 3.24, 12.666], [-5.722, 6.545, 12.666], [-2.86, 3.24, 12.666], [-11.447, 6.545, 12.666], [-2.859, 5.422, 10.496], [-11.445, 2.118, 10.496], [-8.583, 5.422, 10.496], [-5.721, 2.118, 10.496], [-8.583, 1.743, 9.772], [-5.721, 5.048, 9.772], [-2.859, 1.743, 9.772], [-11.446, 5.048, 9.772], [-2.858, 3.925, 7.715], [-11.444, 0.62, 7.715], [-8.582, 3.925, 7.715], [-5.72, 0.62, 7.715], [-8.582, 0.245, 7.102], [-5.72, 3.55, 7.102], [-2.858, 0.245, 7.102], [-11.444, 3.55, 7.102]]}}], "notes_on_the_results": {"notes": ["in the slab's own method the sheet's conduction edge lies at −0.14 eV from the Fermi level, so with 0.1 eV of smearing electrons enter that band and hold the Fermi level there; the electron barrier uses HSE06's edge with its spin–orbit shift, which lies at +0.19 eV from that one"]}, "run_times": ["starting structure from the learned potential PET-MAD, 2 runs (50 to 58 atoms): 33 to 46 s each on 16 vCPUs (AMD EPYC).", "r²SCAN+rVV10 relaxation in our DFT code, 2 runs (50 to 58 atoms): 355 to 424 s each on 16 vCPUs (AMD EPYC).", "r²SCAN+rVV10 single point in our DFT code, 2 runs (50 to 58 atoms): 108 to 165 s each on 16 vCPUs (AMD EPYC).", "r²SCAN+rVV10 single points on the whole and its two parts in our DFT code, 2 runs (50 to 58 atoms): 215 to 239 s each on 16 vCPUs (AMD EPYC, Intel Xeon)."]}